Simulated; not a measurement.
{"series": "Scattering at CuAl2(001), ending in Al, with roughness on the atoms' scale", "what_changes": "the roughness", "about": "These values are gathered from the members' own records, and the series may have further members that aren't given here. A pair of members is compared in the methods that have both. The methods disagree on it if two put it in opposite orders, each by more than any stated margin, and it's otherwise too close to tell if one is within that margin. Signs are counted likewise. A percentage is null where the mean size is within the margin. Agreement between methods doesn't show that they're right.", "quantities": [{"quantity": "drift_lost", "methods_and_checks": ["Plane-wave PAW DFT in the DFT code gave the probabilities with which the face reflects each Bloch state at the Fermi level of a half-infinite crystal into each other one. Boltzmann's equation then gave what that costs a current along the face, with the crystal's own band velocities and one mean free path for all states. Nothing is fitted. Structures were relaxed in r²SCAN (with rVV10 under a sheet), in cells about 1 nm wide, but for steps and ordered layers. A learned potential first relaxed any defects and roughness, and annealed or melted any cover that was laid at random, which may have ordered. All methods share those structures. Faces and their endings were chosen by their geometry, and not by their energies. drift_lost is 0 for a face that keeps every electron's velocity along it, and 1 for a diffuse one, and it passes 1 where electrons are turned back. One minus it is the specularity that gives a thick film the same resistivity under Fuchs' boundary condition on this crystal's own Fermi surface. That isn't the one that the free-electron formula would fit, nor the share that keeps its wavevector. The added resistivity times the thickness is for one such face on a film that is much thicker than the mean free path, and doesn't depend on that path. Both are means over the current's directions in the face, unless one is named. A point defect's cross-section is the rise in drift_lost over the flat bare face's, times the area for each defect. The atoms are frozen. Left out are roughness on scales beyond the cell, any conduction by surface states or by a covering layer itself, collisions while an electron lingers at the face, and a thin film's own quantised bands. This method missed its lab check. The main method differed from 14 measured rises in resistivity of thin single-crystal films, of 6 elemental metals, by a factor of 1.8 on average (all too low), with a guessed roughness or cover and the other face diffuse. In the one magnet it was over fourfold too low. It differed from 12 measured effects of covering or roughening a face by a factor of 2.0 on average, and on differences between one metal's covers did hardly better than predicting none. Nearly all of those measurements are from one laboratory. No compound has a firm check. Earlier calculations of scattering at faces missed too. For adsorbates in eight small cells, a cutoff of 570 eV, a thicker slab and a denser self-consistent mesh each moved drift_lost by at most 1.5%, four times the summed k-points by at most 3% (but one bare face's by 7%), and a deeper and finer relaxation by at most 6%. Cells 1.5 times as wide moved it by at most 3% for four rough faces and by +13% for an oxidised one, and raised four lone adsorbates' cross-sections by 0 to 23%. A smearing of 0.2 eV can itself change a face's reflections. Quantum wave packets, in tight-binding models fitted to DFT, were run on wide unrelaxed films 4 to 10 nm thick, with a lifetime of 15 fs. Their rise over the bulk's resistivity was the following multiple of this model's for the same finite film: 1.07 to 1.4 for rough Cu(111) and Cu(100), 1.4 to 1.6 for rough Rh(111), 1.6 to 2.4 for rough Mo(100), 0.8 to 0.9 for flat Cu(111), 1.2 to 1.3 for flat Rh(111), and 1.6 to 1.9 for flat Mo(100). On flat Cu(100) they gave a rise of 2 to 4%, where this model gives under 0.5%."], "members": [{"member": "flat and bare", "r²SCAN": 0.179, "PBEsol": 0.172, "LAK": 0.18}, {"member": "half of a further layer, on random sites", "note": "A whole layer of the conductor is 2.4 Å thick.", "r²SCAN": 0.735, "PBEsol": 0.733, "LAK": 0.738}, {"member": "half of a further layer, as a strip between two straight steps", "note": "A whole layer of the conductor is 2.4 Å thick. Its steps are about 12.0 Å apart.", "r²SCAN": 0.689, "PBEsol": 0.668, "LAK": 0.693}], "agreement": {"margin": 0.02, "all methods": {"on_each_member's_sign": {"agree": 3, "disagree": 0}, "on_each_pair's_order": {"agree": 3, "disagree": 0}}, "PBEsol against r²SCAN": {"on_each_member's_sign": {"agree": 3, "disagree": 0}, "on_each_pair's_order": {"agree": 3, "disagree": 0}, "mean_difference": -0.01, "mean_absolute_difference_as_percent_of_the_mean_size": 1.9, "mean_absolute_difference_in_changes_between_members_as_percent_of_their_mean_size": 3.4}, "LAK against r²SCAN": {"on_each_member's_sign": {"agree": 3, "disagree": 0}, "on_each_pair's_order": {"agree": 3, "disagree": 0}, "mean_difference": 0.00267, "mean_absolute_difference_as_percent_of_the_mean_size": 0.5, "mean_absolute_difference_in_changes_between_members_as_percent_of_their_mean_size": 0.5}}}]}